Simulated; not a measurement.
{"title": "On fluorinated α-Al₂O₃(0001), with 10.2 F per nm², SiCl₄ hands one Cl to one Al atom, and leaves with one of the surface's halogen atoms", "sort": "barrier of a ligand exchange", "process": "A model of a step in thermal atomic layer etching. Materials and reagents are varied systematically, so this pair needn't be a known or workable etch.", "equation": "F* + SiCl₄ → Cl* + SiFCl₃", "notation": "A star marks what is bound to the surface. Each gas is the one written molecule, though some would condense or form dimers, as those of Al and Ga do strongly.", "surface": "fluorinated α-Al₂O₃(0001), with 10.2 F per nm². The reacting atom is one of the top Al atoms, chosen for its bonds to F. It starts with 2 O and 2 F as neighbours, of which 1 F is terminal. Only paths that hand the ligand to that atom were searched.", "series": [{"series": "On fluorides and fluorinated surfaces, SiCl₄ hands one Cl to a metal atom, and leaves with one of the surface's halogen atoms", "what_changes": "the surface", "here": "fluorinated α-Al₂O₃(0001), with 10.2 F per nm²"}, {"series": "On surfaces of Al₂O₃ that end in a halide, SiCl₄ hands one Cl to a metal atom, and leaves with one of the surface's halogen atoms", "what_changes": "the face or the site", "here": "fluorinated α-Al₂O₃(0001), with 10.2 F per nm²"}, {"series": "On fluorinated α-Al₂O₃(0001), with 10.2 F per nm², a reagent hands one Cl to one Al atom, and leaves with one of the surface's halogen atoms", "what_changes": "the reagent", "here": "SiCl₄"}, {"series": "On fluorinated α-Al₂O₃(0001), with 10.2 F per nm², MCl₄ hands one Cl to one Al atom, and leaves with one of the surface's halogen atoms", "what_changes": "the central atom M", "here": "Si"}, {"series": "On fluorinated α-Al₂O₃(0001), with 10.2 F per nm², a compound of Si hands one Cl to one Al atom, and leaves with one of the surface's halogen atoms", "what_changes": "the ligands that stay", "here": "SiCl₄"}, {"series": "On fluorinated α-Al₂O₃(0001), with 10.2 F per nm², SiCl₄ hands one Cl after another to one Al atom", "what_changes": "the number that the atom has already", "here": 0}, {"series": "On fluorinated α-Al₂O₃(0001), with 10.2 F per nm², SiL₄ hands one L to one Al atom, and leaves with one of the surface's halogen atoms", "what_changes": "the ligand L", "here": "Cl"}], "method": {"slab": "The slab was cut from the bulk crystal, with 4 Al–O₃–Al layers, of which the lowest is held. Some of the top layer's O were each exchanged for two F, at places that were sought with the learned potential PET-MAD and ranked in r²SCAN+rVV10. Its back has the same ending, which is held too. For this record DFT relaxed all but the 42 held atoms of the slab's 154 (Al₅₆O₇₀F₂₈), in a periodic cell of 12.58 by 12.58 Å at 120° (1.37 nm²) that is 27.5 Å high.", "dft": "Plane-wave PAW DFT, with a cutoff of 570 eV (around which the plane waves fade out), the Γ point alone, Gaussian smearing of 0.02 eV and a dipole correction. Each gas is one molecule in a box, at the same cutoff. Structures were converged on r²SCAN+rVV10's own forces, to 0.03 eV/Å unless a doubt says otherwise, by our optimiser, in which a learned potential only chooses the next point. Each energy is then a single point with a search for lower electronic states, magnetic ones included. The values in HSE06-D3(BJ), rev-vdW-DF2, RPBE and ωB97M-V are such single points on r²SCAN+rVV10's structures, and not those methods' own minima or saddles. RPBE has no dispersion term, so can put a state that dispersion binds, as it does a large adsorbed molecule, far too high.", "search": "Paths were searched with the potential PET-MAD (PET-MAD-S 1.6, learned from r²SCAN without spin), with D3(BJ) added. From 60 choices of reacting atoms it relaxed 224 poses with the bonds half made, tried to climb from 34 of them to saddles, and drove the bonds from 20 other starts, and found 33 paths, repeats included. The choices were of these sorts: Si goes to a terminal F of the same Al atom; Si goes to a terminal F that isn't bonded to that Al atom; Si goes to a bridging F of the same Al atom; Si goes to a bridging F that isn't bonded to that Al atom. 3 of the lowest paths were then tried in DFT. The record gives one that runs downhill from the gas if there is one, and otherwise the lowest, preferring those without side reactions. Each saddle has a negative curvature in DFT, and was followed down on both sides. A lower path, or another reaction altogether, may exist. Any barrier between the gas and the path's start wasn't searched for in DFT. Where a path's products lie above its saddle, it was ranked mostly by their energy in the potential. The potential also searched for deeper bound states, from about 30 starts in which the ligand had already passed. In r²SCAN+rVV10, none had a rise to the products over 0.1 eV above the path's largest.", "zero_point_terms": "They are harmonic, from the vibrations of 10 atoms at and around the reacting bonds, with all the others held.", "warnings": "The optimiser's points go through the program's interface for dynamics, which can warn of a trajectory's energy whenever the search jumps to an unrelated structure. A real change of electronic state at a given structure shows against its single point, and is then listed as a doubt."}, "known_errors": ["This sort missed our check against the temperatures at which chlorosilanes begin to exchange Cl for F on fluoride powders, which tests only an order. Over 14 cases, the path's highest point over the free reagent in r²SCAN+rVV10 put 16 of 22 like pairs (73%) in the measured order, where the mark was 75% and chance gives 50%. No other reagent or sort of surface was tested. Si(CH₃)₄, which doesn't react, lay above SiCl₄ on 5 of the 5 fluorides that have both values, where the mark was 5 of 6. No single step's measured barrier was found.", "A search with twice the effort and another seed led DFT to a highest saddle or a product over 0.1 eV lower in 8 of 28 repeated cases (by up to 1.19 eV), and to another sort of outcome in 3. On bare oxides alone, it found a lower one in 4 of 7. A finer k-mesh changed 14 cases' energies by 0.003 eV on average (0.4% of their mean size), and by at most 0.01.", "Molecules and crystals passed our check of the changes between like cases, against measured or tabulated enthalpies, which include the vibrations that these energies lack. r²SCAN+rVV10's mean errors, with their shares of the enthalpies' mean size, were 0.17 eV (5%) for 19 sublimations of halides, 0.10 eV (9%) for 13 gaseous dimers and adducts, 0.31 eV (33%) for 9 gas reactions that each exchange two to four F for Cl (half of it from InF₃ alone) and 0.33 eV (35%) for 4 reactions that form gaseous acetylacetonates. In the first two groups its values mostly lie above the enthalpies. On r²SCAN+rVV10's structures the four shares were 4, 8, 50 and 52% in HSE06-D3(BJ); 11, 10, 39 and 46% in rev-vdW-DF2; 43, 42, 41 and 53% in RPBE; 4, 5, 35 and 24% in ωB97M-V.", "Energies are electronic ones, extrapolated to no smearing, with no zero-point, thermal or entropy terms and no spin–orbit coupling. They hold for this slab and coverage, and the slab's size wasn't varied for this case."], "reacting_bonds": {"site_and_mechanism": "Si goes to a terminal F of the same Al atom", "bonds_to_form": ["Cl158–Al144", "Si155–F153"], "bonds_to_break": ["Si155–Cl158"], "bonds_free_to_break_or_stay": ["F153–Al144"]}, "outcome": "One saddle was found on the path. The step's largest rise is from the path's end to the products apart.", "values": [{"quantity": "barrier", "definition": "The energy of the saddle less that of the adsorbed complex. The path itself starts 0.25 eV above the latter, and no barrier between those two was calculated.", "eV": {"r²SCAN+rVV10": 0.49, "HSE06-D3(BJ)": 0.49, "rev-vdW-DF2": 0.47, "RPBE": 0.69, "ωB97M-V": 0.51}, "agreement": "The slab's 4 methods with dispersion span 0.04 eV, or 8% of r²SCAN+rVV10's value.", "zero_point_term_to_add_eV": {"r²SCAN+rVV10": -0.01}}, {"quantity": "saddle's energy from the gas", "definition": "The energy of the saddle less that of the reactants apart. It's negative where the saddle lies below the gas's level.", "eV": {"r²SCAN+rVV10": 0.1, "HSE06-D3(BJ)": 0.08, "rev-vdW-DF2": 0.23, "RPBE": 1.15, "ωB97M-V": 0.11}, "agreement": "The slab's 4 methods with dispersion agree on the sign, and span 0.15 eV. RPBE, without dispersion, has the same sign as r²SCAN+rVV10.", "zero_point_term_to_add_eV": {"r²SCAN+rVV10": 0.01}}, {"quantity": "reverse barrier", "definition": "The energy of the saddle less that of the path's end.", "eV": {"r²SCAN+rVV10": 0.98, "HSE06-D3(BJ)": 0.97, "rev-vdW-DF2": 0.88, "RPBE": 1.03, "ωB97M-V": 1.0}, "agreement": "The slab's 4 methods with dispersion span 0.12 eV, or 12% of r²SCAN+rVV10's value.", "zero_point_term_to_add_eV": {"r²SCAN+rVV10": -0.01}}, {"quantity": "largest rise", "definition": "Each method's own largest rise from one state to a later one, between the reactants and the products, among the states that it calculated. In r²SCAN+rVV10 it's from the path's end to the products apart.", "eV": {"r²SCAN+rVV10": 0.53, "HSE06-D3(BJ)": 0.54, "rev-vdW-DF2": 0.47, "RPBE": 1.15, "ωB97M-V": 0.54}, "agreement": "The slab's 4 methods with dispersion span 0.07 eV, or 13% of r²SCAN+rVV10's value.", "zero_point_term_to_add_eV": {"r²SCAN+rVV10": -0.02}}, {"quantity": "adsorption energy", "definition": "The energy of the adsorbed complex less that of the reactants apart. It's negative where the gas binds, before it reacts. Only places near the reacting sites were searched.", "eV": {"r²SCAN+rVV10": -0.39, "HSE06-D3(BJ)": -0.42, "rev-vdW-DF2": -0.24, "RPBE": 0.46, "ωB97M-V": -0.4}, "agreement": "The slab's 4 methods with dispersion agree on the sign, and span 0.18 eV, or 46% of r²SCAN+rVV10's value. RPBE, without dispersion, has the opposite sign to r²SCAN+rVV10.", "zero_point_term_to_add_eV": {"r²SCAN+rVV10": 0.02}}, {"quantity": "reaction energy", "definition": "The energy of the products apart less that of the reactants apart. It's negative where the step releases energy. The surface after was relaxed from this path's end, and may not be in its lowest form.", "eV": {"r²SCAN+rVV10": -0.34, "HSE06-D3(BJ)": -0.35, "rev-vdW-DF2": -0.27, "RPBE": -0.21, "ωB97M-V": -0.35}, "agreement": "The slab's 4 methods with dispersion agree on the sign, and span 0.08 eV, or 24% of r²SCAN+rVV10's value. RPBE, without dispersion, has the same sign as r²SCAN+rVV10.", "zero_point_term_to_add_eV": {"r²SCAN+rVV10": 0.0}}, {"quantity": "reaction energy before anything leaves", "definition": "The energy of the path's end less that of the reactants apart.", "eV": {"r²SCAN+rVV10": -0.87, "HSE06-D3(BJ)": -0.9, "rev-vdW-DF2": -0.65, "RPBE": 0.12, "ωB97M-V": -0.89}, "agreement": "The slab's 4 methods with dispersion agree on the sign, and span 0.25 eV, or 29% of r²SCAN+rVV10's value. RPBE, without dispersion, has the opposite sign to r²SCAN+rVV10.", "zero_point_term_to_add_eV": {"r²SCAN+rVV10": 0.02}}, {"quantity": "desorption energy of what leaves", "definition": "The energy of the products apart less that of the path's end. It includes the surface's relaxation afterwards, and no barrier to it was searched for.", "eV": {"r²SCAN+rVV10": 0.53, "HSE06-D3(BJ)": 0.54, "rev-vdW-DF2": 0.37, "RPBE": -0.33, "ωB97M-V": 0.54}, "agreement": "The slab's 4 methods with dispersion agree on the sign, and span 0.17 eV, or 32% of r²SCAN+rVV10's value. RPBE, without dispersion, has the opposite sign to r²SCAN+rVV10.", "zero_point_term_to_add_eV": {"r²SCAN+rVV10": -0.02}}], "rate_constants": {"about": "log₁₀ of rates in s⁻¹ over one saddle at one site, by harmonic transition-state theory. Each takes its method's energies, and r²SCAN+rVV10's quantum vibrations of the atoms that the zero-point terms cover, with those under 50 cm⁻¹ raised to that. The spread is that of the methods with dispersion. It isn't the whole error, since tunnelling, other paths, anharmonic motion and the other atoms' entropy are left out. None is given where a barrier is too low for the theory, or from a molecule that the method binds by under 3kT. They haven't been checked against measurements, and aren't rates of growth or etching.", "tables": [{"of": "From the gas over the saddle. It's for a free site and an ideal gas at 1 Torr, and holds while adsorbed molecules mostly desorb again. None is given where they would mostly fill the site.", "rates": [{"celsius": 150, "log10_per_second": {"r²SCAN+rVV10": -1.1, "HSE06-D3(BJ)": -0.8, "rev-vdW-DF2": -2.7, "RPBE": -13.6, "ωB97M-V": -1.2}, "spread_in_decades": 1.9}, {"celsius": 250, "log10_per_second": {"r²SCAN+rVV10": -0.7, "HSE06-D3(BJ)": -0.4, "rev-vdW-DF2": -2.0, "RPBE": -10.8, "ωB97M-V": -0.8}, "spread_in_decades": 1.6}, {"celsius": 350, "log10_per_second": {"r²SCAN+rVV10": -0.4, "HSE06-D3(BJ)": -0.2, "rev-vdW-DF2": -1.5, "RPBE": -8.9, "ωB97M-V": -0.5}, "spread_in_decades": 1.3}]}, {"of": "From the adsorbed complex over the saddle. The molecule can desorb instead, so this doesn't rank gases by how readily they react.", "rates": [{"celsius": 150, "log10_per_second": {"r²SCAN+rVV10": 6.1, "HSE06-D3(BJ)": 6.1, "rev-vdW-DF2": 6.3, "RPBE": null, "ωB97M-V": 5.9}, "spread_in_decades": 0.4}, {"celsius": 250, "log10_per_second": {"r²SCAN+rVV10": 7.2, "HSE06-D3(BJ)": 7.2, "rev-vdW-DF2": 7.4, "RPBE": null, "ωB97M-V": 7.0}, "spread_in_decades": 0.4}, {"celsius": 350, "log10_per_second": {"r²SCAN+rVV10": 7.9, "HSE06-D3(BJ)": 7.9, "rev-vdW-DF2": 8.1, "RPBE": null, "ωB97M-V": 7.8}, "spread_in_decades": 0.3}]}, {"of": "Backwards from the path's end over the saddle. The molecule can desorb instead, so this doesn't rank gases by how readily they react.", "rates": [{"celsius": 150, "log10_per_second": {"r²SCAN+rVV10": 0.4, "HSE06-D3(BJ)": 0.4, "rev-vdW-DF2": 1.5, "RPBE": null, "ωB97M-V": 0.1}, "spread_in_decades": 1.4}, {"celsius": 250, "log10_per_second": {"r²SCAN+rVV10": 2.6, "HSE06-D3(BJ)": 2.6, "rev-vdW-DF2": 3.5, "RPBE": null, "ωB97M-V": 2.3}, "spread_in_decades": 1.2}, {"celsius": 350, "log10_per_second": {"r²SCAN+rVV10": 4.1, "HSE06-D3(BJ)": 4.1, "rev-vdW-DF2": 4.8, "RPBE": null, "ωB97M-V": 3.9}, "spread_in_decades": 0.9}]}]}, "states": {"about": "All of these are r²SCAN+rVV10's, unless a key names another method. An atom's number is its place in the cell, and a bonded neighbour is any atom within about 1.3 times the sum of the covalent radii, which at a saddle can be a mere contact. Energies count from the surface before the step, with any arriving gas far away. An imaginary wavenumber is from DFT's curvature along a direction that the optimiser's model gave, so its size is a lower limit. A slab's gap and edges are those of the whole thin slab at its k-points, surface states and underside included, so they aren't the material's own. Where a molecule has no bound empty level, its LUMO is a state of its box. The dipole is the whole cell's, and is positive where its positive end is on top.", "in_order": [{"state": "the surface before the step", "is": "a minimum", "lengths_Å": {"F153–Al144": 1.63}, "bonded_neighbours_Å": {"Al144": "F153 1.63, F137 1.87, O130 1.75, O125 1.75", "F153": "Al144 1.63"}, "bader_charges_e": {"Al144": 2.6, "F153": -0.86}, "gap_eV": {"r²SCAN+rVV10": 6.53, "HSE06-D3(BJ)": 7.62}, "band_edges_from_the_vacuum_eV": {"r²SCAN+rVV10": {"highest_filled": -10.26, "lowest_empty": -3.73}, "HSE06-D3(BJ)": {"highest_filled": -11.18, "lowest_empty": -3.56}}, "dipole_e_Å": -0.01}, {"state": "the arriving gas", "is": "a molecule of SiCl₄", "lengths_Å": {"Si155–Cl158": 2.02}, "bonded_neighbours_Å": {"Si155": "Cl159 2.02, Cl156 2.02, Cl157 2.02, Cl158 2.02", "Cl158": "Si155 2.02"}, "bader_charges_e": {"Si155": 3.03, "Cl158": -0.76}, "homo_lumo_gap_eV": {"r²SCAN+rVV10": 7.08, "HSE06-D3(BJ)": 7.89}}, {"state": "the adsorbed complex", "is": "a minimum off the path, the lowest that was found with the gas whole, which may lie at another site", "energy_eV": -0.39, "lengths_Å": {"Si155–Cl158": 2.03, "Cl159–F148": 2.86, "Cl158–F153": 2.88}, "bonded_neighbours_Å": {"F148": "Al141 1.63", "F153": "Al144 1.63", "Si155": "Cl156 2.01, Cl157 2.01, Cl158 2.03, Cl159 2.03", "Cl158": "Si155 2.03", "Cl159": "Si155 2.03"}, "bader_charges_e": {"F148": -0.87, "F153": -0.87, "Si155": 3.03, "Cl158": -0.76, "Cl159": -0.76, "sum over the atoms from the gas": 0.03}, "gap_eV": {"r²SCAN+rVV10": 5.23, "HSE06-D3(BJ)": 6.07}, "dipole_e_Å": 0.22}, {"state": "the path's start", "is": "a minimum", "energy_eV": -0.14, "lengths_Å": {"Cl158–Al144": 2.38, "Si155–F153": 3.01, "Si155–Cl158": 2.15, "F153–Al144": 1.66}, "other_bonds_since_the_reactants": "F137–Al144 parted"}, {"state": "the saddle", "is": "a saddle", "energy_eV": 0.1, "lengths_Å": {"Cl158–Al144": 2.2, "Si155–F153": 1.84, "Si155–Cl158": 2.47, "F153–Al144": 1.82}, "angles_deg": {"Si155–Cl158–Al144": 86, "F153–Al144–Cl158": 80, "Cl158–Si155–F153": 72, "Al144–F153–Si155": 122}, "imaginary_wavenumber_per_cm": 58, "bonded_neighbours_Å": {"Al144": "O125 1.76, O130 1.76, F153 1.82, F137 2.07, Cl158 2.20", "F153": "Al144 1.82, Si155 1.84", "Si155": "F153 1.84, Cl159 2.01, Cl157 2.02, Cl156 2.06, Cl158 2.47", "Cl158": "Al144 2.20, Si155 2.47"}, "bader_charges_e": {"Al144": 2.59, "F153": -0.91, "Si155": 3.02, "Cl158": -0.75}, "gap_eV": {"r²SCAN+rVV10": 5.07, "HSE06-D3(BJ)": 5.98}, "dipole_e_Å": 0.42}, {"state": "the path's end", "is": "a minimum", "energy_eV": -0.87, "lengths_Å": {"Cl158–Al144": 2.07, "Si155–F153": 1.6, "Si155–Cl158": 3.78, "F153–Al144": 3.11}, "bonded_neighbours_Å": {"Al144": "O130 1.75, O125 1.76, F137 1.89, Cl158 2.07", "F153": "Si155 1.60", "Si155": "F153 1.60, Cl159 2.01, Cl156 2.01, Cl157 2.01", "Cl158": "Al144 2.07"}, "bader_charges_e": {"Al144": 2.56, "F153": -0.88, "Si155": 3.13, "Cl158": -0.8}, "gap_eV": {"r²SCAN+rVV10": 5.28, "HSE06-D3(BJ)": 6.14}, "dipole_e_Å": 0.29}, {"state": "the surface after the step", "is": "a minimum", "lengths_Å": {"Cl158–Al144": 2.06}, "bonded_neighbours_Å": {"Al144": "O130 1.75, O125 1.76, F137 1.88, Cl158 2.06", "Cl158": "Al144 2.06"}, "bader_charges_e": {"Al144": 2.56, "Cl158": -0.81}, "gap_eV": {"r²SCAN+rVV10": 5.88, "HSE06-D3(BJ)": 6.74}, "band_edges_from_the_vacuum_eV": {"r²SCAN+rVV10": {"highest_filled": -9.49, "lowest_empty": -3.61}, "HSE06-D3(BJ)": {"highest_filled": -10.17, "lowest_empty": -3.43}}, "dipole_e_Å": 0.08}, {"state": "the leaving gas", "is": "a molecule of SiCl₃F", "lengths_Å": {"Si155–F153": 1.57}, "bonded_neighbours_Å": {"F153": "Si155 1.57", "Si155": "F153 1.57, Cl156 2.01, Cl159 2.01, Cl157 2.01"}, "bader_charges_e": {"F153": -0.86, "Si155": 3.14}, "homo_lumo_gap_eV": {"r²SCAN+rVV10": 7.46, "HSE06-D3(BJ)": 8.19}}]}, "structures": {"about": "Positions in Å of the reacting groups and the atoms that hold them, with the vacuum along +z. The minima and saddles are r²SCAN+rVV10's. The slab is periodic in its plane, so two bonded atoms may be printed a cell apart.", "the path's start": "O125 6.87 0.41 14.76; O130 4.07 -0.03 14.77; F137 5.06 2.64 14.69; Al144 5.43 0.49 15.75; F153 5.56 -0.59 17.00; Si155 5.86 1.42 19.23; Cl156 5.90 3.05 20.39; Cl157 4.43 0.14 19.80; Cl158 5.30 2.26 17.33; Cl159 7.67 0.62 18.99", "the saddle": "O125 6.86 0.43 14.75; O130 4.06 -0.02 14.76; F137 5.07 2.57 14.72; Al144 5.38 0.74 15.64; F153 5.53 -0.55 16.92; Si155 5.52 -0.14 18.72; Cl156 5.21 1.03 20.38; Cl157 4.12 -1.56 18.98; Cl158 5.22 1.97 17.46; Cl159 7.48 -0.61 18.84", "the path's end": "O125 6.85 0.42 14.74; O130 4.08 -0.02 14.77; F137 5.05 2.57 14.76; Al144 5.36 0.88 15.55; F153 4.50 -1.58 17.25; Si155 4.35 -1.95 18.79; Cl156 3.06 -0.65 19.62; Cl157 3.66 -3.84 18.88; Cl158 5.40 1.45 17.53; Cl159 6.15 -1.76 19.65"}, "run_times": ["search for a molecule's low forms with the learned potential OrbMol-v2, 2 runs (5 atoms): 13 to 18 s each on 8 vCPUs (AMD EPYC).", "search for the step's paths with the learned potential PET-MAD and D3(BJ) (159 atoms): 5,077 s on 16 vCPUs (Intel Xeon).", "r²SCAN+rVV10 relaxation, with the learned potential PET-MAD choosing the steps, 10 runs (154 to 159 atoms): 87 to 509 s each on 16 vCPUs (AMD EPYC, Intel Xeon).", "r²SCAN+rVV10 single point, with a search for lower electronic states, 12 runs (154 to 159 atoms): 59 to 423 s each on 16 vCPUs (AMD EPYC, Intel Xeon).", "r²SCAN+rVV10 relaxation of a molecule in the DFT code, with the learned potential PET-MAD choosing the steps, 3 runs (5 atoms): 16 to 21 s each on 8 vCPUs (AMD EPYC).", "r²SCAN+rVV10 single point of a molecule in the DFT code, with a search for lower electronic states, 5 runs (5 atoms): 22 to 35 s each on 8 vCPUs (AMD EPYC).", "r²SCAN+rVV10 search for saddles and their ends in the DFT code, with the learned potential PET-MAD choosing the steps (159 atoms): 1,207 s on 16 vCPUs (Intel Xeon).", "rev-vdW-DF2 single point of a molecule in the DFT code, with a search for lower electronic states, 4 runs (5 atoms): 15 to 26 s each on 8 vCPUs (AMD EPYC).", "RPBE single point of a molecule in the DFT code, with a search for lower electronic states, 4 runs (5 atoms): 8 to 12 s each on 8 vCPUs (AMD EPYC).", "HSE06-D3(BJ) single point of a molecule in the DFT code, with a search for lower electronic states, 4 runs (5 atoms): 16 to 29 s each on 8 vCPUs (AMD EPYC).", "ωB97M-V single point of a molecule in the DFT code, with a search for lower electronic states, 4 runs (5 atoms): 55 to 99 s each on 8 vCPUs (AMD EPYC).", "rev-vdW-DF2 single point, with a search for lower electronic states, 3 runs (154 atoms): 49 to 64 s each on 16 vCPUs (AMD EPYC, Intel Xeon).", "RPBE single point, with a search for lower electronic states, 3 runs (154 atoms): 25 to 48 s each on 16 vCPUs (AMD EPYC).", "HSE06-D3(BJ) single point, with a search for lower electronic states, 3 runs (154 atoms): 13 to 18 s each on one H200.", "ωB97M-V single point, with a search for lower electronic states, 3 runs (154 atoms): 22 to 31 s each on one H200.", "rev-vdW-DF2 single points on 4 structures in the DFT code, with a search for lower electronic states (159 atoms): 609 s on 16 vCPUs (Intel Xeon).", "RPBE single points on 4 structures in the DFT code, with a search for lower electronic states (159 atoms): 176 s on 16 vCPUs (Intel Xeon).", "HSE06-D3(BJ) single points on 4 structures in the DFT code, with a search for lower electronic states (159 atoms): 48 s on one H200.", "ωB97M-V single points on 4 structures in the DFT code, with a search for lower electronic states (159 atoms): 103 s on one H200.", "r²SCAN+rVV10 force constants by finite differences in the DFT code, 5 runs (154 to 159 atoms): 257 to 562 s each on 16 vCPUs (AMD EPYC, Intel Xeon).", "r²SCAN+rVV10 force constants by finite differences in the DFT code, 2 runs (5 atoms): 74 to 100 s each on 8 vCPUs (AMD EPYC).", "search for bound states with the learned potential PET-MAD and D3(BJ) (159 atoms): 477 s on 16 vCPUs (AMD EPYC).", "search for low forms with the learned potential PET-MAD and D3(BJ) (154 atoms): 2,393 s on 16 vCPUs (AMD EPYC).", "r²SCAN+rVV10 relaxation of a molecule in the DFT code, with the learned potential OrbMol-v2 choosing the steps, 2 runs (5 atoms): 16 to 17 s each on 16 vCPUs (AMD EPYC)."]}